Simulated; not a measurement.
{"series": "Knocking Si, kicked with any ligands of its own, off Si(100)-(2×1), with one OH and one H on each dimer, and every OH on the same side of the row, along the normal, after a modification (OH replaced by Cl)", "what_changes": "the coverage, and with it the site", "about": "These values are gathered from the members' own records, and the series may have further members that aren't given here. A pair of members is compared in the methods that have both. The methods disagree on it if two put it in opposite orders, each by more than any stated margin, and it's otherwise too close to tell if one is within that margin. Signs are counted likewise. A percentage is null where the mean size is within the margin. Agreement between methods doesn't show that they're right.", "quantities": [{"quantity": "the least kick that takes it off, in eV", "methods_and_checks": ["Molecular dynamics in r²SCAN in VASP, on few k-points, with each threshold found to within 3%. Where surfaces are compared, each has one site, chosen for its few bonds to the host, and beside a foreign atom if any is. It needn't be the easiest site. A group's atoms all get the same velocity, and the threshold for a recoil of just one of them could be quite different. A sample was searched again in other functionals. Three thresholds in r²SCAN were checked against electron-beam damage. A threshold's largest part is the energy to free an atom, which was checked by 24 elements' cohesive energies, without zero-point or spin–orbit terms. In r²SCAN those are a mean of 0.36 eV (6%) off, and the differences between elements 0.51 eV (25%), of which 94% have the right sign. The three thresholds meet the marks that were set beforehand, but those differences miss theirs, of 20%, so a comparison between elemental solids is rough."], "members": [{"member": "none: Si(OH) from atom 48, with 3 bonds to Si", "note": "After a weaker kick it comes back while moving fast sideways, and might then bounce off.", "r²SCAN": 8.45}, {"member": "4 in the cell, or 3.4 per nm²: SiCl from atom 65, with 3 bonds to Si", "r²SCAN": 9.74}]}, {"quantity": "the frozen removal energy, in eV", "methods_and_checks": ["In VASP, on few k-points. The energy to take the kicked atoms far away with every atom frozen, theirs and the slab's, as single points on the r²SCAN structure. The slab and the free atoms are each neutral, and each the lowest that a few starting spins led to. The other methods start from r²SCAN's electronic states, and only rVV10 has long-range dispersion. Nothing relaxes, so it's more than a desorption energy. It can't be measured."], "members": [{"member": "none: Si(OH) from atom 48, with 3 bonds to Si", "r²SCAN": 6.32, "r²SCAN+rVV10": 6.52, "PBEsol": 6.3, "RPBE": 5.57, "HSE06": 6.4}, {"member": "4 in the cell, or 3.4 per nm²: SiCl from atom 65, with 3 bonds to Si", "r²SCAN": 6.29, "r²SCAN+rVV10": 6.53, "PBEsol": 6.25, "RPBE": 5.49, "HSE06": 6.34}], "agreement": {"margin": 0.1, "all methods": {"on_each_member's_sign": {"agree": 2, "disagree": 0}, "on_each_pair's_order": {"agree": 0, "disagree": 0, "too_close_to_tell": 1}}, "r²SCAN+rVV10 against r²SCAN": {"on_each_member's_sign": {"agree": 2, "disagree": 0}, "on_each_pair's_order": {"agree": 0, "disagree": 0, "too_close_to_tell": 1}, "mean_difference": 0.22, "mean_absolute_difference_as_percent_of_the_mean_size": 3.5, "mean_absolute_difference_in_changes_between_members_as_percent_of_their_mean_size": null}, "PBEsol against r²SCAN": {"on_each_member's_sign": {"agree": 2, "disagree": 0}, "on_each_pair's_order": {"agree": 0, "disagree": 0, "too_close_to_tell": 1}, "mean_difference": -0.03, "mean_absolute_difference_as_percent_of_the_mean_size": 0.5, "mean_absolute_difference_in_changes_between_members_as_percent_of_their_mean_size": null}, "RPBE against r²SCAN": {"on_each_member's_sign": {"agree": 2, "disagree": 0}, "on_each_pair's_order": {"agree": 0, "disagree": 0, "too_close_to_tell": 1}, "mean_difference": -0.775, "mean_absolute_difference_as_percent_of_the_mean_size": 12.3, "mean_absolute_difference_in_changes_between_members_as_percent_of_their_mean_size": null}, "HSE06 against r²SCAN": {"on_each_member's_sign": {"agree": 2, "disagree": 0}, "on_each_pair's_order": {"agree": 0, "disagree": 0, "too_close_to_tell": 1}, "mean_difference": 0.065, "mean_absolute_difference_as_percent_of_the_mean_size": 1.0, "mean_absolute_difference_in_changes_between_members_as_percent_of_their_mean_size": null}}}]}